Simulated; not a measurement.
{"formula": "Ta11Ru", "space_group": "Immm", "property": "electric field gradients and quadrupole couplings", "method": {"name": "r²SCAN", "program": "dft", "known_error": "In our tests on 74 crystals, 83 quadrupole couplings of various elements lay typically 10% from the measured ones, and within 25% four times in five, though small ones can be far off."}, "notes": ["The gradients are for atoms at rest. Vzz is the tensor's principal value of largest size. A coupling is the size of eQVzz/h, for the isotope's tabulated quadrupole moment Q (Stone, IAEA, INDC(NDS)-0833, 2021). A site's number counts its element's sites in the structure's order.", "Spin–orbit coupling is left out, which can move the gradients at and beside Ta. In our tests it moved some heavy elements' by next to nothing, and Bi's in Bi₂Se₃ by over half."], "caution": "Some of these results are doubtful; see the notes after them.", "structure": {"cell": {"a": 4.637, "b": 6.578, "c": 13.833}, "sites": [["Ta", "2a", 0, 0, 0], ["Ta", "4h", 0, 0.2419, 0.5], ["Ta", "4i", 0, 0, 0.3296], ["Ta", "4j", 0.5, 0, 0.1642], ["Ta", "8l", 0, 0.254, 0.1635], ["Ru", "2d", 0.5, 0, 0.5]], "relaxed_in": "r²SCAN", "starting_structure": "a guess, made by putting other elements into another crystal's structure, and relaxing or resizing it with learned potentials"}, "values": {"sites": {"Ta1": {"Vzz_1e21_V_per_m2": 15.4, "asymmetry": 0.21, "isotope": "181Ta", "quadrupole_coupling_size_MHz": 1182, "highest_NQR_line_MHz": 252}, "Ta2": {"Vzz_1e21_V_per_m2": -3.58, "asymmetry": 0.71, "isotope": "181Ta", "quadrupole_coupling_size_MHz": 275, "highest_NQR_line_MHz": 55.7}, "Ta3": {"Vzz_1e21_V_per_m2": -7.43, "asymmetry": 0.11, "isotope": "181Ta", "quadrupole_coupling_size_MHz": 569, "highest_NQR_line_MHz": 122}, "Ta4": {"Vzz_1e21_V_per_m2": 1.8, "asymmetry": 0.22, "isotope": "181Ta", "quadrupole_coupling_size_MHz": 138, "highest_NQR_line_MHz": 29.4}, "Ta5": {"Vzz_1e21_V_per_m2": 1.39, "asymmetry": 0.13, "isotope": "181Ta", "quadrupole_coupling_size_MHz": 107, "highest_NQR_line_MHz": 22.8}, "Ru": {"Vzz_1e21_V_per_m2": -0.61, "asymmetry": 0.53, "Vzz_axis": "along b", "isotope": "101Ru", "quadrupole_coupling_size_MHz": 6.77, "highest_NQR_line_MHz": 1.93}}}, "ground_state": {"method": "r²SCAN", "program": "dft", "energy_above_hull_meV_per_atom": 17, "magnetic_order": "none"}, "notes_on_the_results": {"notes": ["At Ru, a coarser mesh of k-points changes the gradient by 18%.", "By Löwdin's projections, Ru's d orbitals hold 7.26 electrons, and dxy + dx²−y² − (dxz + dyz)/2 − dz² is +0.01, with z along the axis of Vzz. These counts move charge from anions to cations, so they compare only between sites with like neighbours, and to about 0.03 electron. A positive imbalance makes Vzz more positive, but uneven p orbitals, which aren't counted, often outweigh it.", "At Ta1, Ta2, Ta3, Ta4 and Ta5, a coarser mesh of k-points may change the gradient by up to a quarter, or by 0.04 × 10²¹ V/m² where it is small."]}, "run_times": {"this_property": ["r²SCAN single point with electric field gradients, 2 runs (12 atoms): 9 s (960 k-points) and 9 s (432 k-points) on 16 vCPUs (AMD EPYC).", "r²SCAN single point (12 atoms, 432 k-points): 17 s on 16 vCPUs (Intel Xeon).", "Together these used 9.3 vCPU-minutes."]}}